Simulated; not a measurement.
{"formula": "Ba3Ag3Zn8", "space_group": "Immm", "property": "electric field gradients and quadrupole couplings", "method": {"name": "r²SCAN", "program": "dft", "known_error": "In our tests on 74 crystals, 83 quadrupole couplings of various elements lay typically 10% from the measured ones, and within 25% four times in five, though small ones can be far off."}, "notes": ["The gradients are for atoms at rest. Vzz is the tensor's principal value of largest size. A coupling is the size of eQVzz/h, for the isotope's tabulated quadrupole moment Q (Stone, IAEA, INDC(NDS)-0833, 2021). A site's number counts its element's sites in the structure's order."], "caution": "Some of these results are doubtful; see the notes after them.", "values": {"sites": {"Ba1": {"Vzz_1e21_V_per_m2": -18.1, "asymmetry": 0.89, "isotope": "137Ba", "quadrupole_coupling_size_MHz": 103, "highest_NQR_line_MHz": 58.0}, "Ba2": {"Vzz_1e21_V_per_m2": 12.9, "asymmetry": 0.18, "isotope": "137Ba", "quadrupole_coupling_size_MHz": 73.5, "highest_NQR_line_MHz": 37.0}, "Ag1": {"Vzz_1e21_V_per_m2": -14.1, "asymmetry": 0.39}, "Ag2": {"Vzz_1e21_V_per_m2": 12.1, "asymmetry": 0.04}, "Zn1": {"Vzz_1e21_V_per_m2": 4.41, "asymmetry": 0.44, "Vzz_axis": "at 83° to its shortest bond (to Zn)", "isotope": "67Zn", "quadrupole_coupling_size_MHz": 13.0, "highest_NQR_line_MHz": 3.76}, "Zn2": {"Vzz_1e21_V_per_m2": 5.97, "asymmetry": 0.96, "Vzz_axis": "at 81° to its shortest bond (to Zn)", "isotope": "67Zn", "quadrupole_coupling_size_MHz": 17.6, "highest_NQR_line_MHz": 4.69}}}, "structure": {"cell": {"a": 4.51, "b": 11.455, "c": 12.804}, "sites": [["Ba", "2a", 0, 0, 0], ["Ba", "4i", 0, 0, 0.3111], ["Ag", "2d", 0.5, 0, 0.5], ["Ag", "4h", 0, 0.2606, 0.5], ["Zn", "8l", 0, 0.2844, 0.1031], ["Zn", "8l", 0, 0.299, 0.3001]], "relaxed_in": "r²SCAN", "starting_structure": "a calculated one from the Alexandria database"}, "ground_state": {"method": "r²SCAN", "program": "dft", "energy_above_hull_meV_per_atom": 92, "magnetic_order": "none"}, "notes_on_the_results": {"notes": ["At Ba1, Ba2, Ag1 and Ag2, a coarser mesh of k-points may change the gradient by up to a quarter, or by 0.04 × 10²¹ V/m² where it is small.", "Where the asymmetry is near 1, Vzz's sign and axis say little.", "The remaining notes are on the crystal's structure and ground state.", "The crystal's relaxation moved far from the starting structure."]}, "run_times": {"this_property": ["r²SCAN single point with electric field gradients, 2 runs (14 atoms): 20 s (288 k-points) and 38 s (640 k-points) on 16 vCPUs (Intel Xeon)."]}}